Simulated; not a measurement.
{"formula": "Bi3MoO7", "space_group": "C2", "property": "electronic permittivity and Born charges", "method": {"name": "HSE06 perturbation theory, with the ions held, on the structure from r²SCAN+U (U = 2.7 eV on Mo), in its magnetic order", "program": "dft", "known_error": "In our tests of HSE06 on 15 magnetic insulators, beside four in which it gave no value or didn't finish, the electronic permittivity was typically 6% from the measured one, and no crystal's mean error was much over 10%, except in two compounds of Eu, whose values were 20 and 51% too high, but no tested crystal had a moment on a 4d or 5d metal."}, "notes": ["The indices and the reflectance, at normal incidence, hold well below the gap and above the vibrations, and the polarisability is by Clausius and Mossotti's relation. A single permittivity is a mean over directions, and the single index and the reflectance follow from the mean electronic permittivity. The principal indices are listed lowest first, and the birefringence is their spread.", "Tensors have x along a and y in the plane of a and b, and a Born tensor is that of the atom at its site's listed position, with a row for each direction of the field. An element's sites are numbered in the structure's order.", "The values leave out spin–orbit coupling.", "The remaining notes are on the crystal's structure and ground state.", "The gap in r²SCAN+U may be too narrow, but a U on Mo or W can also open a gap in a crystal that is really a metal.", "r²SCAN+U can choose the wrong magnetic order, or give one to a crystal that really has none.", "A U can give moments to a compound with one d electron that really has none, as it does the metal SrVO₃, and VO₂, whose ions really pair.", "With a U, an order of the d orbitals can distort a crystal far more than it really does."], "caution": "Some of these results are doubtful; see the notes after them.", "structure": {"cell": {"a": 7.772, "b": 11.032, "c": 7.622, "beta": 90.99}, "sites": [["Bi", "4c", 0.0493, 0, 0.2486], ["Bi", "4c", 0.2315, 0.2634, 0.0232], ["Bi", "4c", 0.2387, 0.7425, 0.4916], ["Mo", "4c", 0.0058, 0.492, 0.2511], ["O", "2a", 0, 0.1528, 0], ["O", "2a", 0, 0.4195, 0], ["O", "2a", 0, 0.8916, 0], ["O", "2b", 0, 0.1604, 0.5], ["O", "2b", 0, 0.5274, 0.5], ["O", "2b", 0, 0.8765, 0.5], ["O", "4c", 0.1532, 0.6078, 0.1944], ["O", "4c", 0.1654, 0.354, 0.2905], ["O", "4c", 0.2035, 0.6088, 0.7796], ["O", "4c", 0.2082, 0.377, 0.7212]], "relaxed_in": "r²SCAN+U (U = 2.7 eV on Mo)", "starting_structure": "a calculated one from the Alexandria database"}, "values": {"electronic_permittivity": 6.3, "refractive_index": 2.51, "principal_refractive_indices": [2.44, 2.493, 2.595], "birefringence": 0.155, "reflectance_below_the_gap": 0.185, "electronic_polarisability_Å3_per_formula_unit": 24.9, "electronic_permittivity_tensor": [[5.96, 0, -0.09], [0, 6.22, 0], [-0.09, 0, 6.72]], "born_charges_e": [{"site": "Bi1", "mean": 4.4, "tensor": [[3.49, 0.06, 0.02], [0.18, 4.44, -0.1], [0.08, 0.04, 5.29]]}, {"site": "Bi2", "mean": 5.06, "tensor": [[4.75, 0.22, -0.64], [0.25, 5.38, -0.17], [-0.15, -0.18, 5.05]]}, {"site": "Bi3", "mean": 4.54, "tensor": [[4.9, -0.9, 0.62], [-0.84, 4.8, -0.41], [0.1, -0.44, 3.91]]}, {"site": "Mo", "mean": 6.73, "tensor": [[6.99, 0.26, -0.5], [0.14, 6.83, 0.41], [-0.35, 0.11, 6.39]]}, {"site": "O1", "mean": -3.0, "tensor": [[-3.63, 0, -0.57], [0, -3.21, 0], [-0.69, 0, -2.16]]}, {"site": "O2", "mean": -3.4, "tensor": [[-2.08, 0, -0.1], [0, -2.62, 0], [-0.24, 0, -5.5]]}, {"site": "O3", "mean": -3.09, "tensor": [[-2.81, 0, -0.53], [0, -2.62, 0], [-0.49, 0, -3.85]]}, {"site": "O4", "mean": -3.0, "tensor": [[-4.21, 0, 0.05], [0, -2.64, 0], [0.49, 0, -2.15]]}, {"site": "O5", "mean": -2.38, "tensor": [[-1.21, 0, -0.13], [0, -1.44, 0], [-0.03, 0, -4.49]]}, {"site": "O6", "mean": -3.13, "tensor": [[-3.37, 0, 0.85], [0, -3.11, 0], [0.59, 0, -2.91]]}, {"site": "O7", "mean": -2.89, "tensor": [[-2.87, -2.15, 0.88], [-1.81, -3.52, 0.86], [1.17, 1.49, -2.3]]}, {"site": "O8", "mean": -2.79, "tensor": [[-2.31, 1.55, -0.28], [1.52, -3.16, 0.27], [-0.04, 0.14, -2.9]]}, {"site": "O9", "mean": -2.94, "tensor": [[-3.17, -0.91, -0.22], [-0.49, -3.58, -0.42], [-0.64, -0.98, -2.07]]}, {"site": "O10", "mean": -3.11, "tensor": [[-3.13, 0.5, 0.33], [0.56, -3.37, -0.6], [0.02, -0.45, -2.84]]}]}, "ground_state": {"method": "r²SCAN+U", "program": "dft", "energy_above_hull_meV_per_atom": 31, "magnetic_order": "antiferromagnetic"}, "notes_on_the_results": {"notes": ["The structure's stability wasn't tested in HSE06. In r²SCAN+U a vibration at Γ is imaginary, at 67i cm⁻¹.", "The remaining notes are on the crystal's structure and ground state.", "The crystal's relaxation began in space group C222_1 with 22 atoms in the primitive cell, and didn't keep that symmetry.", "Started from a learned potential's guess instead, DFT relaxes the crystal into another form, with space group P1 and 14.87 Å³ per atom, which is 3 meV per atom lower."]}, "run_times": {"this_property": ["HSE06 single point (44 atoms, 9 k-points, spin-polarised): 17 min on 16 vCPUs (Intel Xeon).", "HSE06 DFPT permittivity and Born charges with their ground state (44 atoms, 9 k-points, further k-points of its own for the field's response, spin-polarised): 38 min on 32 vCPUs (Intel Xeon).", "Together these used 25 vCPU-hours."]}}